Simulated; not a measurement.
{"formula": "FrRbNaSb", "space_group": "P-3m1", "property": "relaxed structure and formation energy", "method": {"name": "r²SCAN+rVV10", "program": "dft", "known_error": "On compounds with a large volume per atom in our tests, it missed measured formation enthalpies by 0.06 eV per atom and volumes by 1.7% on average."}, "notes": ["A learned potential took the relaxation's first steps, and DFT finished it. No distortion of lower symmetry was looked for, except any that an order of spins or orbitals brings, so the crystal may be unstable against one.", "The values with spin–orbit coupling rest on a further run, with no atom moved. All the others leave it out.", "The hull is built from a list of measured and predicted phases of these elements, in the same method. Most of those were relaxed by a learned potential and then loosely by DFT, which in a few left the potential's cell as it was.", "Our list of phases has no other structure of this formula, so none was compared.", "Nearly all the compounds of Fr from which the hull is built are copies of like elements' compounds, so a missing competing phase is likelier than usual.", "Francium has no stable isotope, so this crystal is radioactive.", "Without spin–orbit coupling, a narrow gap in r²SCAN+rVV10 of a compound of Sb, Te, Hg or Tl can be too wide as well as too narrow.", "With spin–orbit coupling a gap in r²SCAN+rVV10 is usually too narrow, so it needn't be nearer the real one than the gap without."], "caution": "Some of these results are doubtful; see the notes after them.", "structure": {"cell": {"a": 5.72, "c": 12.375}, "sites": [["Fr", "2d", "1/3", "2/3", 0.0953], ["Rb", "2d", "1/3", "2/3", 0.4192], ["Na", "2c", 0, 0, 0.2717], ["Sb", "2d", "1/3", "2/3", 0.732]], "relaxed_in": "r²SCAN+rVV10", "before_relaxation": {"source": "a guess, made by putting other elements into another crystal's structure, with its cell estimated from like compounds, by learned potentials and a fit to DFT's volumes", "space_group": "P-3m1", "cell": {"a": 5.845, "c": 12.352}, "sites": [["Fr", "2d", "1/3", "2/3", 0.0902], ["Rb", "2d", "1/3", "2/3", 0.414], ["Na", "2c", 0, 0, 0.2624], ["Sb", "2d", "1/3", "2/3", 0.7399]]}}, "values": {"formation_energy_eV_per_atom": -0.533, "energy_above_hull_meV_per_atom": 4, "band_gap_eV": 0.6, "gap_is_direct": true, "least_direct_gap_eV": 0.6, "density_g_per_cm3": 4.29, "volume_Å3_per_atom": 43.83, "magnetic_order": "none", "formation_energy_with_spin_orbit_eV_per_atom": -0.539, "band_gap_with_spin_orbit_eV": 0.45, "least_direct_gap_with_spin_orbit_eV": 0.45, "dimensions_of_bonding": 3, "is_polar": false, "nearest_neighbours_Å": {"Na–Sb": 3.3, "Rb–Na": 3.77, "Fr–Sb": 3.93}, "neighbours": {"Fr": "4 Sb (3 at 3.93 and 1 at 4.50 Å), 3 Na at 3.96 Å, 1 Rb at 4.01 Å and 3 Fr at 4.06 Å", "Rb": "3 Na at 3.77 Å, 4 Sb (3 at 3.80 and 1 at 3.87 Å), 3 Rb at 3.86 Å and 1 Fr at 4.01 Å", "Na": "3 Sb at 3.30 Å, 3 Rb at 3.77 Å and 3 Fr at 3.96 Å", "Sb": "3 Na at 3.30 Å, 4 Rb (3 at 3.80 and 1 at 3.87 Å) and 4 Fr (3 at 3.93 and 1 at 4.50 Å)"}, "lowest_mixture_of_other_formulas": [{"formula": "FrRb2Sb", "space_group": "Fm-3m", "share_of_atoms": 0.5, "formation_energy_eV_per_atom": -0.536, "structure_is_by_analogy": true}, {"formula": "FrNa2Sb", "space_group": "Pmmn", "share_of_atoms": 0.5, "formation_energy_eV_per_atom": -0.537, "structure_is_by_analogy": true}], "energy_above_that_mixture_meV_per_atom": 4}, "notes_on_the_results": {"notes": ["With a gap as narrow as this crystal's, r²SCAN+rVV10 can put the wrong valley lowest, as it does in Ge.", "The formation energy is relative to bcc Fr (a calculated form, as the solid has never been made), bcc Rb, bcc Na and rhombohedral Sb.", "The relaxed crystal is itself among the listed phases, one built by analogy with a form of CsRbNaSb.", "No moments survive from a start with parallel spins.", "The band gap is direct, at Γ."]}, "run_times": {"relaxation_and_ground_state": ["The learned potential PET-MAD, first guess at the structure, which DFT may not use (8 atoms): 16 s on 4 vCPUs (AMD EPYC).", "r²SCAN+rVV10 single point, 2 runs (8 atoms): 27 s (50 k-points) and 90 s (36 k-points, spin-polarised) on 4 vCPUs (Intel Xeon).", "r²SCAN+rVV10 relaxation, 2 runs (8 atoms): 21 s (144 k-points, 4 steps) and 50 s (75 k-points, 7 steps) on 16 vCPUs (AMD EPYC).", "r²SCAN+rVV10 single point with band energies (8 atoms, 72 k-points, bands at 68 k-points): 8 s on 16 vCPUs (AMD EPYC).", "r²SCAN+rVV10 single point with band energies (8 atoms, 72 k-points, bands at 3 k-points): 46 s on 4 vCPUs (Intel Xeon).", "r²SCAN+rVV10+SOC single point with band energies, 2 runs (8 atoms, 50 k-points): 52 s (bands at 9 k-points) and 1.9 min (with a search for the band edges over many further k-points) on 16 vCPUs (Intel Xeon).", "Together these used 78 vCPU-minutes."]}}